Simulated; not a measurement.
{"formula": "MnCoIr2", "space_group": "I-4m2", "property": "relaxed structure and formation energy", "method": {"name": "r²SCAN", "program": "dft", "known_error": "On magnetic metals in our tests, it missed measured formation enthalpies by 0.08 eV per atom and volumes by 2% on average. Its competing phases and elements may have used any of our builds. Put on one zero, their energies agreed within 0.13 meV per atom in nine of ten, but about one magnetic run in fifty ended in another state."}, "notes": ["A learned potential took the relaxation's first steps, and DFT finished it. No distortion of lower symmetry was looked for, except any that an order of spins or orbitals brings, so the crystal may be unstable against one.", "The values with spin–orbit coupling rest on a further run, with no atom moved and the spins started along c. All the others leave it out.", "The hull is built from a list of measured and predicted phases of these elements, in the same method. Most of those were relaxed by a learned potential and then loosely by DFT, which in a few left the potential's cell as it was.", "In our tests the cohesive energies of 22 transition metals missed by 0.4 eV per atom on average, and a compound carries its elements' errors in proportion.", "The states at the Fermi level are averaged over about 0.1 eV.", "A label such as Ir1 counts that element's sites, in the structure's order.", "The formation energy is relative to antiferromagnetic δ-Mn (lower in r²SCAN than its usual form), ferromagnetic fcc Co (lower in r²SCAN than its usual form) and fcc Ir.", "Our list of phases has no other structure of this formula, so none was compared.", "r²SCAN puts the magnetic metals Cr, Fe and Co too low in energy beside many of their compounds, so one that has been made can seem unstable, most of all where that element is among its competing phases. In our tests, the formation energies of CoSb, Co₂P, Zr₂Co, HfCo₂, FeGe, FeSi and Cr₃Si lay about 0.1 to 0.2 eV per atom above measured ones, but those of Pt's alloys with Cr or Fe (CrPt₃, FePt, FePt₃ and Fe₃Pt) lay about as far below.", "A non-collinear magnetic order, of which none was calculated, may be lower.", "r²SCAN can give a metal moments that are too large, or that the real one lacks, and can choose the wrong order."], "caution": "Some of these results are doubtful; see the notes after them.", "structure": {"cell": {"a": 3.701, "c": 7.702}, "sites": [["Mn", "2a", 0, 0, 0], ["Co", "2c", 0, 0.5, 0.25], ["Ir", "2b", 0, 0, 0.5], ["Ir", "2d", 0, 0.5, 0.75]], "relaxed_in": "r²SCAN", "before_relaxation": {"source": "a calculated one from the Alexandria database", "space_group": "I-4m2", "cell": {"a": 3.7, "c": 7.566}, "sites": [["Mn", "2a", 0, 0, 0], ["Co", "2c", 0, 0.5, 0.25], ["Ir", "2b", 0, 0, 0.5], ["Ir", "2d", 0, 0.5, 0.75]]}}, "values": {"formation_energy_eV_per_atom": -0.126, "energy_above_hull_meV_per_atom": 119, "cohesive_energy_eV_per_atom": 5.68, "band_gap_eV": 0.0, "states_at_fermi_level_per_eV_per_atom": 0.98, "unenhanced_sommerfeld_coefficient_mJ_per_K2_per_mol_of_atoms": 2.3, "density_g_per_cm3": 15.69, "volume_Å3_per_atom": 13.18, "magnetic_order": "antiferromagnetic", "kind_of_order_is_decided_in_this_method": true, "net_moment_μB_per_formula_unit": 0.0, "formation_energy_with_spin_orbit_eV_per_atom": -0.134, "band_gap_with_spin_orbit_eV": 0.0, "states_at_fermi_level_with_spin_orbit_per_eV_per_atom": 1.0, "dimensions_of_bonding": 3, "is_polar": false, "nearest_neighbours_Å": {"Co–Ir": 2.62, "Mn–Ir": 2.62}, "neighbours": {"Mn": "8 Ir (4 at 2.62 and 4 at 2.67 Å) and 4 Co at 2.67 Å [cuboctahedron]", "Co": "8 Ir (4 at 2.62 and 4 at 2.67 Å) and 4 Mn at 2.67 Å [cuboctahedron]", "Ir1": "4 Mn at 2.62 Å, 4 Co at 2.67 Å and 4 Ir at 2.67 Å [cuboctahedron]", "Ir2": "4 Co at 2.62 Å, 4 Mn at 2.67 Å and 4 Ir at 2.67 Å [cuboctahedron]"}, "shortest_distances_of_other_pairs_Å": {"Mn–Mn": 3.7, "Co–Co": 3.7}, "lowest_mixture_of_other_formulas": [{"formula": "MnIr", "space_group": "P4/mmm", "share_of_atoms": 0.417, "formation_energy_eV_per_atom": -0.471, "structure_is_by_analogy": true}, {"formula": "MnIr7", "space_group": "Fm-3m", "share_of_atoms": 0.333, "formation_energy_eV_per_atom": -0.144, "structure_is_from": "Alexandria"}, {"formula": "Co", "share_of_atoms": 0.25}], "energy_above_that_mixture_meV_per_atom": 119}, "notes_on_the_results": {"notes": ["In its magnetic order, a distortion strains the crystal by up to 2.2% and shifts atoms by up to 0.03 Å, which is averaged out in the structure that is given."]}, "run_times": {"relaxation_and_ground_state": ["The learned potential PET-OMat, first guess at the structure, which DFT may not use (4 atoms): 8 s on 4 vCPUs (AMD EPYC).", "r²SCAN single point, 6 runs (spin-polarised): from 15 s (4 atoms, 200 k-points) to 75 s (8 atoms, 432 k-points, light settings) on 4 vCPUs (Intel Xeon), summing to 3.3 min.", "r²SCAN single point, 8 runs (spin-polarised): from 16 s (8 atoms, 880 k-points) to 38 s (16 atoms, 216 k-points, light settings) on 16 vCPUs (Intel Xeon), summing to 3.7 min.", "r²SCAN relaxation (4 atoms, 800 k-points, spin-polarised, 7 steps): 45 s on 4 vCPUs (Intel Xeon).", "r²SCAN relaxation, 2 runs (spin-polarised): 17 s (8 atoms, 384 k-points, 6 steps) and 54 s (4 atoms, 3,888 k-points, 5 steps) on 16 vCPUs (Intel Xeon).", "r²SCAN single point with band energies (8 atoms, 880 k-points, bands at 342 k-points, spin-polarised): 53 s on 16 vCPUs (Intel Xeon).", "r²SCAN single point with density of states (8 atoms, 160 k-points, 1,280-point k-mesh for the density of states, spin-polarised): 29 s on 16 vCPUs (Intel Xeon).", "r²SCAN+SOC single point with density of states (8 atoms, 160 k-points, 1,280-point k-mesh for the density of states): 63 s on 16 vCPUs (Intel Xeon).", "Together these used 2.2 vCPU-hours."]}}